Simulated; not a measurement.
{"formula": "C18H18Br2O10", "space_group": "P-1", "property": "relaxed structure and formation energy", "method": {"name": "r²SCAN+rVV10", "program": "dft", "known_error": "On molecular and organic crystals with hydrogen in our tests, none with a Hubbard U, it put 14 formation energies 0.1 eV per atom below their measured enthalpies, and made volumes 5% too small, on average. Its competing phases and elements may have used any of our builds. Put on one zero, their energies agreed within 0.13 meV per atom in nine of ten, but about one magnetic run in fifty ended in another state."}, "notes": ["The hull is built from a list of measured and predicted phases of these elements, in the same method. Most of those were relaxed by a learned potential and then loosely by DFT, which in a few left the potential's cell as it was.", "The formation energy leaves out zero-point energy, which matters with so much hydrogen.", "The cohesive energy is relative to free atoms, and not to free molecules.", "An organic compound can lie far above the hull and still keep, since its bonds change only over high barriers.", "The groups are judged by their atoms' distances, and leave out bonds to metals.", "A label such as C1 counts that element's sites, in the structure's order.", "The formation energy is relative to graphite, H₂ molecules, O₂ molecules and solid Br₂.", "Our list of phases has no other structure of this formula, so none was compared.", "In a crystal of molecules, the gap in r²SCAN+rVV10 was typically 35 to 45% narrower than by G₀W₀ in our tests."], "structure": {"cell": {"a": 4.226, "b": 10.176, "c": 11.984, "alpha": 110.01, "beta": 97.43, "gamma": 97.27}, "sites": [["C", "2i", -0.0061, 0.1798, 0.1849], ["C", "2i", 0.0263, 0.0382, 0.157], ["C", "2i", 0.1895, 0.2841, 0.2902], ["C", "2i", 0.2448, -0.0005, 0.2312], ["C", "2i", 0.3205, 0.935, 0.5888], ["C", "2i", 0.3512, 0.3605, 0.977], ["C", "2i", 0.407, 0.4154, 0.8777], ["C", "2i", 0.4102, 0.2474, 0.3635], ["C", "2i", 0.4434, 0.1049, 0.3362], ["H", "2i", -0.0203, 0.8745, 0.4535], ["H", "2i", 0.1242, 0.0413, 0.9238], ["H", "2i", 0.1112, 0.3735, 0.9997], ["H", "2i", 0.2354, 0.6902, 0.8662], ["H", "2i", 0.2145, 0.3631, 0.7984], ["H", "2i", 0.3578, 0.6031, 0.1479], ["H", "2i", 0.3725, 0.249, 0.9497], ["H", "2i", 0.4315, 0.8566, 0.2643], ["H", "2i", 0.4406, 0.6716, 0.5564], ["O", "2i", 0.1398, 0.8324, 0.4939], ["O", "2i", 0.2242, 0.792, 0.8899], ["O", "2i", 0.2609, 0.8613, 0.2014], ["O", "2i", 0.2883, 0.0623, 0.613], ["O", "2i", 0.4043, 0.5643, 0.9173], ["Br", "2i", 0.1355, 0.4762, 0.3322]], "relaxed_in": "r²SCAN+rVV10", "before_relaxation": {"source": "a measured one from the Crystallography Open Database", "space_group": "P-1", "cell": {"a": 4.275, "b": 10.107, "c": 12.626, "alpha": 108.66, "beta": 98.45, "gamma": 97.86}, "sites": [["C", "2i", 0.0146, 0.1855, 0.1912], ["C", "2i", 0.0438, 0.0445, 0.165], ["C", "2i", 0.2046, 0.2878, 0.2923], ["C", "2i", 0.2579, 0.0046, 0.2374], ["C", "2i", 0.3132, 0.9339, 0.5885], ["C", "2i", 0.3768, 0.3566, 0.9781], ["C", "2i", 0.4182, 0.4162, 0.8848], ["C", "2i", 0.4214, 0.2498, 0.3633], ["C", "2i", 0.4524, 0.1075, 0.3375], ["H", "2i", 0.019, 0.866, 0.4598], ["H", "2i", 0.0835, 0.0255, 0.9031], ["H", "2i", 0.1576, 0.36, 0.9941], ["H", "2i", 0.209, 0.6981, 0.8568], ["H", "2i", 0.2531, 0.3604, 0.8152], ["H", "2i", 0.3666, 0.5917, 0.1339], ["H", "2i", 0.4011, 0.2558, 0.9529], ["H", "2i", 0.405, 0.8521, 0.257], ["H", "2i", 0.4488, 0.6794, 0.5696], ["O", "2i", 0.1384, 0.8315, 0.4984], ["O", "2i", 0.2009, 0.7849, 0.8823], ["O", "2i", 0.2694, 0.8646, 0.2074], ["O", "2i", 0.2836, 0.0605, 0.6102], ["O", "2i", 0.3872, 0.5626, 0.9202], ["Br", "2i", 0.1541, 0.4802, 0.3316]]}}, "values": {"formation_energy_eV_per_atom": -0.451, "energy_above_hull_meV_per_atom": 218, "cohesive_energy_eV_per_atom": 4.87, "band_gap_eV": 2.98, "gap_is_direct": false, "least_direct_gap_eV": 3.13, "density_g_per_cm3": 1.95, "volume_Å3_per_atom": 9.83, "magnetic_order": "none", "covalent_groups_of_non_metals_per_formula_unit": {"C7H5BrO4": 2, "C4H8O2": 1}, "dimensions_of_bonding": 0, "is_polar": false, "nearest_neighbours_Å": {"H–O": 0.98, "C–H": 1.08, "C–O": 1.26, "C–C": 1.37, "C–Br": 1.9}, "neighbours": {"C1 and C4": "1 O at 1.33 to 1.34 Å and 2 C at 1.39 to 1.42 Å", "C2 and C8": "1 H at 1.08 Å and 2 C at 1.37 to 1.40 Å (C–C–C 121°)", "C3": "2 C at 1.37 and 1.41 Å (121° apart) and 1 Br at 1.90 Å", "C5": "2 O at 1.26 and 1.31 Å and 1 C at 1.44 Å", "C6 and C7": "2 H at 1.09 to 1.10 Å (109 to 110° apart), 1 O at 1.43 Å and 1 C at 1.51 Å (O–C–C 110°)", "C9": "3 C (1 at 1.40, 1 at 1.42 and 1 at 1.44 Å)", "H1 and H8": "1 O at 0.99 to 1.00 Å, facing 1 O at 1.62 to 1.65 Å (O–H···O 150 to 178°)", "H2, H3, H5, H6, H7 and H9": "1 C at 1.08 to 1.10 Å", "H4": "1 O at 0.98 Å, facing 1 O at 1.78 Å (O–H···O 143°)", "O1, O2 and O3": "1 H at 0.98 to 1.00 Å and 1 C at 1.31 to 1.34 Å", "O4": "1 C at 1.26 Å", "O5": "2 C at 1.43 Å (110° apart)", "Br": "1 C at 1.90 Å"}, "lowest_mixture_of_other_formulas": [{"formula": "(H3O)Br·3H2O", "space_group": "P2_1", "share_of_atoms": 0.583, "formation_energy_eV_per_atom": -0.999, "structure_is_from": "the Materials Project"}, {"formula": "C", "share_of_atoms": 0.354}, {"formula": "CO2", "space_group": "Pa-3", "share_of_atoms": 0.062, "formation_energy_eV_per_atom": -1.384, "structure_is_from": "the Materials Project"}], "energy_above_that_mixture_meV_per_atom": 218}, "measured": ["Measured at 120 K: a = 4.275 Å, b = 10.107 Å, c = 12.626 Å, α = 108.66°, β = 98.45° and γ = 97.86° (Edkins et al., CrystEngComm, 2022; COD 7244285). The relaxed volume is 5.8% smaller. In the measured cell, the relaxed fractional coordinates put every atom but H within 0.13 Å of its measured place, and every H within 0.28 Å. A measured place of H is often rough, above all where it was found with X-rays, which hardly see H and put it too near the atom that it is bonded to.", "Measured: volume 10.44 Å³/atom (120 K, diffraction)."], "notes_on_the_results": {"notes": ["DFT reaches this structure both by itself and after a learned potential has taken the relaxation's first steps. No distortion of lower symmetry was looked for, except any that an order of spins or orbitals brings, so the crystal may be unstable against one.", "Its volume ends 6% smaller than in the measured structure from which it began. The calculation leaves out thermal and zero-point expansion.", "The strongest bonds, judged by their lengths, form separate C₇H₅O₄Br and C₄H₈O₂ groups, and the shortest contact between those is H–O at 1.62 Å. That joins two of one kind of part, and not parts of different kinds. Between atoms other than H it is O–O at 2.63 Å.", "No moments survive from a start with parallel spins.", "The band gap is indirect, from a point near k = (−0.5, 0.29, 0.26) to the zone-boundary point k = (0, 0, 0.5). The least direct gap lies at the zone-boundary point k = (0, 0.5, −0.5). Here k is in the reciprocal axes of the conventional cell."]}, "run_times": {"relaxation_and_ground_state": ["The learned potential PET-MAD, first guess at the structure, which DFT may not use (48 atoms): 30 s on 4 vCPUs (Intel Xeon).", "r²SCAN+rVV10 single point, 2 runs (48 atoms, 24 k-points, spin-polarised): 17 to 31 s each on 16 vCPUs (Intel Xeon).", "r²SCAN+rVV10 relaxation, 5 runs (48 atoms): from 12 s (24 k-points, 2 steps) to 51 s (24 k-points, 15 steps) on 16 vCPUs (Intel Xeon), summing to 2.4 min.", "r²SCAN+rVV10 single point with band energies, 2 runs (48 atoms, 24 k-points): 14 s (bands at 44 k-points) and 62 s (bands at 108 k-points) on 16 vCPUs (Intel Xeon).", "Together these used 73 vCPU-minutes."]}}